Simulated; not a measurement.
{"formula": "Ba2AgTaO6", "space_group": "Fm-3m", "property": "band gap and magnetic moments under pressure", "method": {"name": "r²SCAN, from cells of slightly less and more volume with the shape and atoms relaxed, at 0 K", "program": "dft", "known_error": "In our tests of r²SCAN on nine mostly stiff crystals without moments, the gap's dE/d ln V was on average 1.0 eV from the measured one and its dE/dP 7 meV per GPa, though a soft crystal's error per GPa can be many times that, and those tests say nothing of a magnet's slopes."}, "notes": ["The slopes leave out spin–orbit coupling, which can change them.", "The remaining notes are on the crystal's structure and ground state.", "r²SCAN can choose the wrong magnetic order, or give one to a crystal that really has none."], "caution": "The crystal's structure or ground state is in some doubt; see the notes after the results.", "structure": {"cell": {"a": 8.287}, "sites": [["Ag", "4a", 0, 0, 0], ["Ba", "8c", 0.25, 0.25, 0.25], ["Ta", "4b", 0.5, 0.5, 0.5], ["O", "24e", 0.2615, 0, 0]], "relaxed_in": "r²SCAN", "starting_structure": "a calculated one from the Alexandria database"}, "values": {"gap_slope_with_pressure_meV_per_GPa": 16.7, "gap_slope_with_log_volume_eV": -2.3, "least_direct_gap_slope_with_log_volume_eV": -2.03, "log_moment_slope_with_log_volume": -0.64, "hydrostatic_bulk_modulus_GPa": 138}, "ground_state": {"method": "r²SCAN", "program": "dft", "energy_above_hull_meV_per_atom": 59, "band_gap_eV": 0.63, "band_gap_with_spin_orbit_eV": 0.6, "magnetic_order": "antiferromagnetic"}, "notes_on_the_results": {"notes": ["With 2% less and more volume (steps of 0.02 in ln V), and the shape and atoms relaxed, in the same magnetic order, the pressure changes by +2.92 and −2.61 GPa, which is a bulk modulus of 138 GPa.", "The r²SCAN gap changes by +45 meV when squeezed and by −47 meV when stretched, so dE/d ln V is −2.30 eV and dE/dP is 16.7 meV per GPa.", "The least direct gap changes by +40 meV when squeezed and by −42 meV when stretched, so its dE/d ln V is −2.03 eV and its dE/dP is 14.7 meV per GPa.", "The integral of the spin density's size, which is 0.15 μB per atom, changes by +1.18% when squeezed and by −1.38% when stretched, so d ln m/d ln V is −0.64.", "The remaining notes are on the crystal's structure and ground state.", "Without a U, the gap in r²SCAN of a compound with moments on an open d shell can be several times too narrow."]}, "run_times": {"this_property": ["r²SCAN relaxation in a fixed cell, 5 runs (20 atoms, 196 k-points, spin-polarised): from 17 s (1 step) to 34 s (4 steps) on 16 vCPUs (AMD EPYC), summing to 2.1 min.", "r²SCAN single point with band energies, 3 runs (20 atoms, 196 k-points, bands at 22 k-points, spin-polarised): 16 to 20 s each on 16 vCPUs, summing to 52 s.", "Together these used 48 vCPU-minutes."]}}